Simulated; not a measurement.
{"formula": "Y12Ni6Ag", "space_group": "Im-3", "property": "orbital make-up of the electronic states", "method": {"name": "r²SCAN, with Löwdin's projections of the states", "program": "our DFT code", "known_error": "In our tests on 61 crystals, our DFT code and VASP agreed within 0.05 eV on a centre and 1 point on a share nine times in ten, but another choice of orbitals often changes a share by 10 to 60% of itself, and typically moves a centre by 0.1 eV, or by 0.3 for an early metal's d and 0.7 for a metal's p."}, "notes": ["Our DFT code projects the states on free atoms' orbitals, made orthogonal by Löwdin's method, and our own script averages over energy, so counts and shares are approximate.", "A shell's centre is the mean energy of the middle 80% of its filled states, over all its element's atoms, and its marks are the means around their 10% and 90% points. Its count includes its share of the bonds, so a formally empty shell has one too.", "Energies are from the Fermi level, and states are counted down to −12 eV, or −17 for Y 4d. A shell may have gaps between its marks, so its centre is a mean and needn't be a level. Weight in a distant band can pull a mark far out, and the centre too.", "Densities of states are of both spins, and are converged to about 5%, except beside narrow peaks and in dips. Those at the Fermi level are averaged over about 0.1 eV, so beside a steep edge they take in its tail.", "The rest of the states lies in shells that aren't named, such as most elements' outer s, or in no orbital, as between the atoms. Most metals' empty p shells aren't projected on, so their neighbours' counts and shares take in part of that weight.", "The d shell of Y is wide enough to take in part of the neighbours' states, so its weight in the filled states and at the Fermi level can be too high.", "The remaining notes are on the crystal's structure and ground state.", "r²SCAN can give a metal moments that are too large, or that the real one lacks, and can choose the wrong order."], "values": {"filled_shells": {"Y 4d": {"electrons_per_atom": 2.1, "centre_eV": -1.51, "lower_mark_eV": -3.2, "upper_mark_eV": -0.2}, "Ni 3d": {"electrons_per_atom": 8.9, "centre_eV": -2.03, "lower_mark_eV": -2.8, "upper_mark_eV": -1.2}, "Ag 4d": {"electrons_per_atom": 9.8, "centre_eV": -4.7, "lower_mark_eV": -4.8, "upper_mark_eV": -4.6}}, "states_at_the_fermi_level_per_eV_per_atom": 0.92, "mean_states_per_eV_per_atom_in_ranges_from_the_fermi_level": {"−1.5 to 0 eV": 0.91, "−0.3 to 0 eV": 1.06, "0 to 0.3 eV": 0.85, "0 to 1.5 eV": 0.98}, "shares_at_the_fermi_level_percent": {"Y 4d": 66, "Ni 3d": 15, "the rest": 19}, "states_at_the_fermi_level_per_eV_per_atom_of_its_element": {"Y 4d": 0.96, "Ni 3d": 0.42, "Ag 4d": 0.018}}, "structure": {"cell": {"a": 9.703}, "sites": [["Y", "24g", 0, 0.1873, 0.3038], ["Ni", "12e", 0.1221, 0, 0.5], ["Ag", "2a", 0, 0, 0]], "relaxed_in": "r²SCAN", "starting_structure": "a calculated one from the Alexandria database"}, "ground_state": {"method": "r²SCAN", "program": "our DFT code", "energy_above_hull_meV_per_atom": 15, "magnetic_order": "ferromagnetic"}, "notes_on_the_results": {"notes": ["Within 1.5 eV of the Fermi level the density of states, per eV and atom and averaged over about 0.1 eV, is highest (1.76) at the lower end of that range. Within 1.5 eV of the Fermi level it is lowest (0.57) at +0.40 eV."]}, "run_times": {"this_property": ["Our DFT code, r²SCAN single point with density of states (19 atoms, 5×5×5 k-mesh, 10×10×10 k-mesh for the density of states, spin-polarised): 2.2 min on 16 vCPUs (Intel Xeon)."]}}